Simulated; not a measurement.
{"formula": "RbPaS3", "space_group": "Pm-3m", "property": "phonon spectrum", "method": {"name": "harmonic phonons by finite displacements in r²SCAN+rVV10", "program": "Our DFT code for the forces and phonopy 4.13 for the interpolation, with our own scripts for the force constants and sums", "known_error": "In our tests of r²SCAN, 11 of 136 crystals with a measured structure had an imaginary mode, and in 7 crystals whose lowest mode was at 20i to 73i cm⁻¹, VASP's lay within 9 cm⁻¹ of it."}, "notes": ["The force constants are from frozen waves at 10 distinct wavevectors, on a superlattice that is at least 20 Å across.", "The LO–TO splitting is from Born charges and ε∞ found by perturbation theory in our DFT code with r²SCAN.", "The optical frequencies at Γ are without the shift of the longitudinal modes.", "The zone's boundary is listed only where a wave doubles the cell.", "The dispersion's lines are in the reciprocal axes of the conventional cell, and run from Γ up to the wave that doubles the primitive cell. A point with * is interpolated, which is least sure for the lowest branches, and can make a real mode imaginary. At ζ = 0 the longitudinal modes have their shift for that direction.", "A negative frequency is an imaginary one.", "The vibrations are calculated without spin–orbit coupling, which can shift them with such heavy atoms.", "The remaining notes are on the crystal's structure and ground state.", "Few compounds of Pa have been made, so a missing competing phase is likelier than usual.", "The gap in r²SCAN+rVV10 is typically 20 to 30% too narrow, by our tests.", "With spin–orbit coupling a gap in r²SCAN+rVV10 is usually too narrow, so it needn't be nearer the real one than the gap without."], "caution": "Some of these results are doubtful; see the notes after them.", "values": {"has_imaginary_modes": true, "most_imaginary_frequency_cm-1": -30, "most_imaginary_at": "R", "highest_frequency_cm-1": 443, "optical_frequencies_at_gamma_cm-1": [62, 62, 62, 92, 92, 92, 105, 105, 105, 291, 291, 291], "highest_longitudinal_frequency_at_gamma_cm-1": 415, "frequencies_at_zone_boundary_cm-1": {"R": [-30, -30, -30, 60, 60, 60, 162, 162, 162, 166, 166, 166, 258, 258, 443], "M": [-24, 56, 59, 59, 60, 108, 108, 112, 112, 166, 171, 171, 270, 293, 430], "X": [45, 45, 56, 56, 66, 101, 101, 107, 109, 112, 112, 180, 292, 292, 412]}, "dispersion_cm-1": {"(ζ, 0, 0)": {"ζ = 0": [0, 0, 0, 62, 62, 63, 92, 92, 92, 105, 105, 139, 291, 291, 415], "ζ = 1/8*": [16, 16, 41, 62, 62, 70, 93, 93, 95, 106, 106, 142, 291, 291, 414], "ζ = 1/4": [30, 30, 57, 60, 60, 92, 97, 97, 101, 108, 108, 155, 292, 292, 413], "ζ = 3/8*": [40, 40, 58, 58, 64, 100, 100, 106, 106, 111, 111, 172, 292, 292, 413], "ζ = 1/2": [45, 45, 56, 56, 66, 101, 101, 107, 109, 112, 112, 180, 292, 292, 412]}, "(ζ, ζ, 0)": {"ζ = 0": [0, 0, 0, 62, 62, 63, 92, 92, 92, 105, 105, 139, 291, 291, 415], "ζ = 1/8*": [23, 36, 49, 61, 69, 70, 89, 95, 102, 107, 110, 144, 290, 292, 416], "ζ = 1/4": [42, 50, 60, 60, 69, 94, 94, 103, 109, 125, 134, 158, 284, 292, 423], "ζ = 3/8*": [32, 54, 58, 58, 59, 104, 105, 109, 111, 152, 161, 170, 275, 293, 429], "ζ = 1/2": [-24, 56, 59, 59, 60, 108, 108, 112, 112, 166, 171, 171, 270, 293, 430]}, "(ζ, ζ, ζ)": {"ζ = 0": [0, 0, 0, 62, 62, 63, 92, 92, 92, 105, 105, 139, 291, 291, 415], "ζ = 1/8*": [39, 39, 55, 69, 70, 70, 86, 98, 98, 114, 114, 146, 290, 290, 418], "ζ = 1/4": [52, 52, 58, 66, 68, 68, 113, 120, 120, 141, 141, 159, 281, 281, 431], "ζ = 3/8*": [28, 31, 31, 59, 59, 59, 147, 150, 150, 159, 159, 167, 267, 267, 440], "ζ = 1/2": [-30, -30, -30, 60, 60, 60, 162, 162, 162, 166, 166, 166, 258, 258, 443]}}, "density_of_states": {"bin_width_cm-1": 25, "percent_of_modes": [1, 6, 28, 9, 14, 10, 10, 1, 0, 0, 3, 11, 0, 0, 0, 0, 3, 4], "percent_imaginary": 0.8}, "mean_frequency_cm-1": null, "zero_point_energy_meV_per_atom": null, "vibrational_entropy_J_per_K_mol_atoms": null, "isochoric_heat_capacity_J_per_K_mol_atoms": null}, "structure": {"cell": {"a": 5.238}, "sites": [["Rb", "1a", 0, 0, 0], ["Pa", "1b", 0.5, 0.5, 0.5], ["S", "3c", 0, 0.5, 0.5]], "relaxed_in": "r²SCAN+rVV10", "starting_structure": "a calculated one from the Open Quantum Materials Database"}, "ground_state": {"method": "r²SCAN+rVV10", "program": "our DFT code", "energy_above_hull_meV_per_atom": 0, "magnetic_order": "none"}, "notes_on_the_results": {"notes": ["There are imaginary modes at 3 of the 10 wavevectors that were calculated. The lowest calculated mode is 30i cm⁻¹ at R. It has 100% of its kinetic energy on S. S moves furthest. So the crystal would distort at 0 K, unless zero-point motion prevents it. Heat can make such a structure stable, which harmonic phonons can't show.", "The sums over the modes don't count as values, since they need every mode to be real. With every imaginary mode, which is 0.8% of all, taken as a real one of the same size, the sums over the zone give a mean frequency of 142 cm⁻¹, a zero-point energy of 26.5 meV per atom, and at 298 K an entropy of 41.2 and a heat capacity of 23.6 J/(K·mol of atoms). The lowest gap in the spectrum runs from 180 to 258 cm⁻¹."]}, "run_times": {"this_property": ["Our DFT code, r²SCAN+rVV10 single point, 5 runs (5 atoms, 256 k-points): 9 to 33 s each on 4 vCPUs (Intel Xeon), summing to 2.2 min.", "Our DFT code, r²SCAN+rVV10 single point, 20 runs: from 7 s (10 atoms, 128 k-points) to 44 s (20 atoms, 64 k-points) on 16 vCPUs, summing to 7.0 min.", "Our DFT code, r²SCAN DFPT permittivity and Born charges with their ground state (5 atoms, 256 k-points, 256-point k-mesh for the field's response in a reduced basis, 800-point k-mesh for the sum of the electric susceptibility): 2.3 min on 4 vCPUs (Intel Xeon).", "phonopy, phonon spectrum and thermal properties from given force constants (5 atoms): 1 s on 4 vCPUs (AMD EPYC).", "phonopy, phonon density of states from given force constants (5 atoms): 2 s on 4 vCPUs (AMD EPYC).", "phonopy, phonon dispersion from given force constants (5 atoms): 2 s on 4 vCPUs (AMD EPYC).", "Together these used 2.2 vCPU-hours."]}}